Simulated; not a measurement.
{"formula": "AgMnPdO4", "space_group": "Imma", "property": "refractive index and optical absorption", "method": {"name": "r²SCAN+U by independent particles, moved to HSE06's gap, without excitons, local fields, phonons or spin–orbit coupling", "program": "dft", "known_error": "We have no test on magnets, and in our tests on 54 other crystals with direct gaps over 1.2 eV, it missed the refractive index measured below the gap by 3% on average."}, "notes": ["HSE06 can hold up moments and open a false gap in a compound that is really a metal, as many with one d electron or a mixed valence are.", "The onsets share the error of HSE06's gap. In our tests on 44 magnetic insulators of 3d metals, HSE06 missed the measured gap, mostly an edge of absorption, by 0.7 eV on average, and was usually too wide.", "Coordinates of k are in the reciprocal axes of the conventional cell.", "The remaining notes are on the crystal's structure and ground state.", "In our tests on oxides, the gap in r²SCAN with a U missed measured ones by 0.5 eV on average, and was about as often too wide as too narrow.", "r²SCAN+U can choose the wrong magnetic order, or give one to a crystal that really has none."], "caution": "Some of these results are doubtful; see the notes after them.", "structure": {"cell": {"a": 5.892, "b": 6.247, "c": 9.224}, "sites": [["Ag", "4e", 0, 0.25, 0.6482], ["Mn", "4c", 0.25, 0.25, 0.25], ["Pd", "4a", 0, 0, 0], ["O", "8h", 0, 0.0461, 0.219], ["O", "8i", 0.2189, 0.25, 0.0096]], "relaxed_in": "r²SCAN+U (U = 1.7 eV on Mn)", "starting_structure": "a calculated one from the Alexandria database"}, "values": {"refractive_index_at_long_wavelengths": 2.9, "electronic_permittivity": 8.4, "refractive_index_at_589_nm": 3.58, "refractive_index_at_589_nm_by_polarisation": {"along a": 3.73, "along b": 3.63, "along c": 3.37}, "birefringence_at_long_wavelengths": 0.227, "birefringence_at_589_nm": 0.361, "abbe_number": null, "onset_of_direct_absorption_at_1_per_μm_eV": 1.91, "onset_above_band_gap_eV": 0.49, "onset_of_direct_absorption_at_10_per_μm_eV": 2.04, "direct_absorption_at_589_nm_per_μm": 9.0, "efficiency_of_an_ideal_solar_cell_0.5_μm_thick_by_direct_absorption_percent": 16.9}, "ground_state": {"method": "r²SCAN+U", "program": "dft", "energy_above_hull_meV_per_atom": 63, "magnetic_order": "antiferromagnetic"}, "notes_on_the_results": {"notes": ["Every transition is moved up by 1.05 eV, which makes the least direct gap 1.90 eV, as in HSE06. The band gap in HSE06 is 1.41 eV, and without phonons nothing is absorbed between the two.", "The transition across r²SCAN+U's least direct gap, at a point near k = (0.44, 0.33, 0.11), is weak: its Kane energy 2|p|²/m is 0.04 eV, as a mean over polarisations (0.02 along a, 0.01 along b and 0.09 along c). No transition at that point up to 3.0 eV higher has a mean Kane energy of 1 eV.", "The polarisations' onsets lie close together: their spread, from where one reaches 1 per μm to where all do, is 0.03 eV.", "Up to 9 eV, the mean ε₂, smoothed, has peaks of 13 at 3.0 eV and 7.6 at 5.1 eV.", "Light of 589 nm lies above the direct gap, so the index there is the real part of a complex one, which we haven't tested and which can change fast with the wavelength. The mean index rises by 0.2889 from 656 to 486 nm, for an Abbe number of 8.9, which doesn't count, since the crystal absorbs at or near those wavelengths.", "Sunlight (AM1.5G) offers 32.4 mA/cm² above the band gap of 1.41 eV, of which a film 500 nm thick on a mirror, with no reflection at its front, absorbs 16.7 by direct transitions. With only the radiative loss of a perfect absorber with that gap, a film's efficiency would be 16.9%. With so indirect a gap a real film also absorbs with a phonon's help, as silicon does, and could be far more efficient. That is as uncertain as the absorption near the edge.", "The shift exceeds the gap that it corrects, so the strength of the absorption near the edge is uncertain. Where that absorption is strong, the index is uncertain too, even at long wavelengths. In a magnet one shift for all transitions is crude, and those within an ion's own shell, which colour many such crystals, are missing."]}, "run_times": {"this_property": ["HSE06 single point with band energies (14 atoms, 48 k-points, bands at 6 k-points, spin-polarised): 44 s on 16 vCPUs (AMD EPYC).", "r²SCAN+U single point with independent-particle optics, 2 runs (14 atoms, 240 k-points, spin-polarised): 42 s (1 k-point for the optics, 38 empty bands) and 11 min (59 empty bands) on 16 vCPUs (AMD EPYC).", "Together these used 3.3 vCPU-hours."]}}